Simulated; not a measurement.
{"material": "amorphous In₂₀Ge₁₄Se₅₀S₁₆", "nominal_atomic_percent": {"Ge": 14.0, "In": 20.0, "S": 16.0, "Se": 50.0}, "how_its_cells_were_made": "A learned potential (a NEP) cooled 6 melts of about 100 atoms (starting temperature 1200 K) at 0.7 K/ps, under 0.3 GPa, and another, PET-MAD, annealed them. VASP, in r²SCAN+rVV10 without spin, then relaxed each glass's atoms and volume at 0 K. The melts were cooled under a load, which was chosen to bring six trial glasses near their measured densities. So fast a quench leaves more disorder than a real glass has, and the composition may really crystallise or unmix.", "cell": "Number 3 of 6. One cell's values scatter about the glass's.", "atoms_in_the_cell": {"Ge": 14, "In": 20, "S": 16, "Se": 50}, "structure": {"method": "A learned potential's quench, last relaxed in r²SCAN+rVV10 by our DFT code.", "cubic_cell_side_angstrom": 14.062, "positions_angstrom": {"Ge": [[9.68, 13.95, 6.96], [11.36, 8.31, 7.6], [2.66, 13.38, 9.64], [10.57, 8.53, 11.12], [10.48, 4.32, 0.78], [5.07, 6.09, 0.99], [11.52, 0.79, 3.8], [6.87, 1.09, 11.61], [6.3, 8.8, 13.09], [9.2, 10.72, 13.47], [2.01, 12.59, 6.84], [8.08, 5.43, 2.4], [12.54, 10.35, 13.42], [7.15, 6.16, 5.63]], "In": [[0.35, 6.16, 6.43], [7.97, 13.57, 3.85], [5.83, 12.07, 12.2], [10.93, 1.3, 10.37], [11.36, 3.38, 6.95], [7.62, 8.49, 9.12], [4.17, 7.16, 7.57], [8.77, 3.82, 11.95], [0.44, 2.83, 9.5], [6.47, 11.3, 1.94], [13.38, 3.8, 12.91], [4.68, 3.78, 4.2], [7.7, 3.21, 8.24], [1.95, 6.49, 10.14], [1.41, 10.63, 12.06], [1.21, 7.72, 0.05], [0.61, 2.24, 5.75], [2.96, 1.35, 12.84], [1.9, 4.58, 1.57], [7.5, 10.11, 5.47]], "S": [[6.18, 9.73, 11.09], [4.89, 6.2, 5.32], [2.28, 8.28, 11.95], [3.18, 12.33, 11.58], [10.98, 11.24, 0.67], [8.86, 7.16, 10.81], [8.29, 8.79, 0.08], [6.48, 13.52, 10.23], [9.54, 1.17, 2.9], [6.59, 7.07, 2.28], [3.97, 13.0, 7.91], [12.91, 9.57, 6.53], [12.22, 8.21, 9.65], [1.47, 4.04, 7.28], [7.81, 12.38, 13.85], [9.21, 2.03, 6.4]], "Se": [[13.7, 5.82, 0.76], [13.82, 5.14, 10.51], [13.15, 11.47, 11.45], [12.95, 13.68, 2.26], [7.57, 12.96, 6.41], [11.84, 8.1, 13.08], [13.24, 1.47, 11.55], [0.59, 12.65, 8.78], [10.79, 5.21, 12.65], [2.85, 1.66, 10.17], [4.89, 3.79, 1.49], [3.08, 7.06, 1.84], [12.44, 2.98, 4.4], [10.18, 13.25, 9.12], [8.53, 7.78, 4.73], [9.48, 9.78, 7.69], [8.13, 3.67, 0.77], [0.81, 7.48, 4.2], [5.3, 2.57, 7.59], [10.1, 3.63, 9.46], [12.02, 2.62, 0.84], [5.46, 0.69, 13.49], [12.98, 1.53, 7.84], [1.63, 7.94, 7.96], [5.55, 6.56, 12.79], [2.13, 10.57, 5.64], [3.84, 11.76, 4.34], [5.69, 9.33, 7.62], [2.02, 3.93, 4.02], [7.87, 5.87, 7.83], [11.5, 13.27, 5.57], [0.57, 10.24, 0.59], [1.52, 14.01, 5.04], [0.83, 1.02, 1.99], [5.66, 13.65, 2.73], [6.45, 3.35, 10.87], [12.1, 10.0, 4.56], [1.89, 13.71, 0.41], [9.15, 1.23, 12.5], [8.77, 11.11, 3.25], [10.34, 6.03, 2.42], [4.76, 10.29, 0.12], [2.08, 3.78, 13.15], [12.79, 8.0, 3.39], [7.64, 4.18, 4.38], [4.29, 5.62, 9.6], [11.7, 6.09, 6.43], [9.76, 10.77, 11.17], [5.24, 9.89, 3.99], [5.25, 1.59, 5.46]]}}, "density": {"method": "The volume that VASP's r²SCAN+rVV10 gave after the learned potential's quench.", "known_error": "It was about 4% under the measured density in 32 chalcogenide glasses and films.", "g_per_cm3": 4.64}, "thermal_conductivity": {"method": "Calculated by the harmonic theory of Allen and Feldman, in r²SCAN+rVV10 without spin, by our plane-wave PAW DFT code. That relaxed the cell's atoms again at its volume, to 0.003 eV/Å, and found its force constants by perturbation theory, at 300 eV and Γ. They were interpolated to 4×4×4 wavevectors, with the long-ranged forces of the Born charges. A mode's diffusivity sums its couplings to the others by the heat flux, and we gave that sum's delta function a Gaussian's standard deviation of 0.45 meV, which is four spacings of the lower half of the modes. The modes have Bose–Einstein statistics, and the structure is frozen at every temperature. Anharmonicity, the long free paths of sound waves, any electrons' heat and a film's interfaces are left out.", "known_error": "It usually reads low, and it failed its check on changes. For about 35 chalcogenide glasses and films at room temperature, it gave a median of about 0.75 of the measured value, and 0.6 to 1.15 for eight in ten. Most bulk selenides read about 0.7, as did Ge₂Sb₂Te₅, the best-measured film, while one laboratory's films and two Te-rich glasses mostly read high. It followed the changes among bulk Ge–Ga–Se glasses, but among like tellurides it did worse than assuming none. Other temperatures are unchecked, and many such glasses soften or crystallise below 600 K.", "at_300_k_w_per_m_k": 0.186, "along_x_y_and_z_at_300_k_w_per_m_k": [0.191, 0.151, 0.214], "by_temperature_w_per_m_k": {"100 K": 0.163, "150 K": 0.176, "200 K": 0.181, "250 K": 0.184, "300 K": 0.186, "400 K": 0.187, "500 K": 0.188, "600 K": 0.188}}, "dielectric_response": {"method": "Perturbation theory in r²SCAN+rVV10 by our DFT code, on one shifted k-point, with the ions' part from the harmonic modes at Γ. One soft mode can dominate that part in a cell.", "known_error": "These weren't checked against measurements, and defect levels in a quenched cell's gap can inflate them. In 99 chalcogenide cells the electronic constant was a median 6% above that of a method in VASP, and the static one 9%.", "electronic_dielectric_constant": 7.11, "static_dielectric_constant": 13.5, "mean_born_charges_e": {"Ge": 2.58, "In": 3.08, "S": -1.7, "Se": -1.41}}, "run_times": ["r²SCAN+rVV10 relaxation, perturbation theory with a field and Allen–Feldman sums in our DFT code (100 atoms): 843 s on 16 vCPUs (AMD EPYC)."]}